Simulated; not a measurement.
{"formula": "Cs2PdCl6", "space_group": "Fm-3m", "property": "relaxed structure and formation energy", "method": {"name": "r²SCAN+rVV10", "program": "dft", "known_error": "On compounds with a large volume per atom in our tests, it missed measured formation enthalpies by 0.06 eV per atom and volumes by 1.7% on average. Its competing phases and elements may have used any of our builds. Put on one zero, their energies agreed within 0.13 meV per atom in nine of ten, but about one magnetic run in fifty ended in another state."}, "notes": ["A learned potential took the relaxation's first steps, and DFT finished it. No distortion of lower symmetry was looked for, except any that an order of spins or orbitals brings, so the crystal may be unstable against one.", "The hull is built from a list of measured and predicted phases of these elements, in the same method. Most of those were relaxed by a learned potential and then loosely by DFT, which in a few left the potential's cell as it was.", "In our tests the cohesive energies of 22 transition metals missed by 0.4 eV per atom on average, and a compound carries its elements' errors in proportion.", "The formation energy is relative to bcc Cs, fcc Pd (ferromagnetic in r²SCAN+rVV10, unlike the real metal; the moments lower that metal by about 10 meV per Pd atom) and Cl₂ molecules.", "The relaxed crystal is itself among the listed phases, one from the Materials Project.", "In our tests on compounds of Rh, Ir, Pd, Pt or Au with oxygen or a halogen, the gap in r²SCAN+rVV10 was typically 30 to 50% narrower than HSE06's, which may itself be too wide."], "structure": {"cell": {"a": 10.115}, "sites": [["Cs", "8c", 0.25, 0.25, 0.25], ["Pd", "4a", 0, 0, 0], ["Cl", "24e", 0.2309, 0, 0]], "relaxed_in": "r²SCAN+rVV10", "before_relaxation": {"source": "a calculated one from the Materials Project", "space_group": "Fm-3m", "cell": {"a": 10.316}, "sites": [["Cs", "8c", 0.25, 0.25, 0.25], ["Pd", "4a", 0, 0, 0], ["Cl", "24e", 0.2264, 0, 0]]}}, "values": {"formation_energy_eV_per_atom": -1.532, "energy_above_hull_meV_per_atom": 0, "cohesive_energy_eV_per_atom": 3.07, "band_gap_eV": 1.51, "gap_is_direct": false, "least_direct_gap_eV": 1.53, "density_g_per_cm3": 3.75, "volume_Å3_per_atom": 28.75, "magnetic_order": "none", "dimensions_of_bonding": 3, "is_polar": false, "nearest_neighbours_Å": {"Pd–Cl": 2.34, "Cs–Cl": 3.58}, "neighbours": {"Cs": "12 Cl at 3.58 Å [CsCl₁₂ cuboctahedron]", "Pd": "6 Cl at 2.34 Å [PdCl₆ octahedron]", "Cl": "1 Pd at 2.34 Å and 4 Cs at 3.58 Å"}, "lowest_mixture_of_other_formulas": [{"formula": "Cs2PdCl5", "space_group": "P4/mmm", "share_of_atoms": 0.889, "formation_energy_eV_per_atom": -1.612, "structure_is_from": "Alexandria"}, {"formula": "Cl2", "space_group": "Cmce", "share_of_atoms": 0.111, "formation_energy_eV_per_atom": -0.207, "structure_is_from": "the Materials Project"}], "energy_above_that_mixture_meV_per_atom": -76}, "notes_on_the_results": {"notes": ["Learned potentials relaxed some other structures of this formula and put them higher, and DFT didn't calculate them. The nearest is in space group I4/mmm, and is estimated to lie about 105 meV per atom higher.", "No moments survive from a start with parallel spins.", "The band gap is indirect, from Γ to X. The least direct gap lies at X."]}, "run_times": {"relaxation_and_ground_state": ["r²SCAN+rVV10 single point, 2 runs (9 atoms): 8 s (4×4×4 k-mesh, spin-polarised) and 12 s (6×6×6 k-mesh) on 4 vCPUs (Intel Xeon).", "r²SCAN+rVV10 relaxation (9 atoms, 4×4×4 k-mesh, 5 steps): 10 s on 4 vCPUs (Intel Xeon 6975P-C).", "r²SCAN+rVV10 single point with band energies, 2 runs (9 atoms, 4×4×4 k-mesh): 4 s (bands at 5 k-points) and 7 s (bands at 20 k-points) on 4 vCPUs.", "Together these used 2.7 vCPU-minutes."]}}